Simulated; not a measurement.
{"formula": "ZnMnSe2", "space_group": "P3m1", "property": "spontaneous polarisation and its reversal", "method": {"name": "r²SCAN, with a search for a non-polar structure from which the Berry phase could be followed, at 0 K", "program": "The DFT code, with our own scripts for that search", "known_error": "The error of these figures isn't known, since our tests against measurement counted no such run."}, "notes": ["Of six far references that were found, DFT was given only the two that a learned potential, PET-OMat, chose after relaxing each itself. No value here is the potential's.", "References were sought only in the cell of the crystal's magnetic order. An antipolar order that needs a larger cell wasn't tried, and could lie far lower, even below the crystal.", "The search can miss a real ferroelectric, as in our tests it did NaNO₂, which reverses by turning its groups.", "The remaining notes are on the crystal's structure and ground state.", "r²SCAN can choose the wrong magnetic order, or give one to a crystal that really has none."], "caution": "Some of these results are doubtful; see the notes after them.", "structure": {"cell": {"a": 4.05, "c": 6.728}, "sites": [["Zn", "1a", 0, 0, 0], ["Mn", "1b", "1/3", "2/3", 0.4983], ["Se", "1a", 0, 0, 0.6341], ["Se", "1b", "1/3", "2/3", 0.1205]], "relaxed_in": "r²SCAN", "starting_structure": "a calculated one from the Alexandria database"}, "values": {"spontaneous_polarisation_μC_per_cm2": null, "switching_barrier_upper_bound_meV_per_atom": null, "polar_well_depth_upper_bound_meV_per_atom": null, "ideal_switching_field_upper_bound_MV_per_cm": null}, "ground_state": {"method": "r²SCAN", "program": "dft", "energy_above_hull_meV_per_atom": 15, "magnetic_order": "antiferromagnetic"}, "notes_on_the_results": {"notes": ["This run failed a check, so its figures are only in these notes, as calculated, and aren't given as values. The non-polar structure that was found is so distant that, without a firm path to it, it says little of the polar well.", "No polarisation or barrier is given. The reference is a non-polar structure halfway to the reversed crystal, but it came out with no gap, or one under 0.15 eV, which in a magnet may be a failing of the calculation. Each atom is taken straight to a nearby place of its kind in the reversed copy, so routes on which a group turns far, and most on which layers slide, aren't tried.", "Relaxed with its symmetry held, the reference has space group Pmma, and came out 171 meV per atom above the crystal.", "With its own axes and origin, it has a = 5.346 Å, b = 5.369 Å and c = 5.406 Å, with Zn at 2e (0.25, 0, 0.2478), Mn at 2f (0.25, 0.5, 0.7453), Se at 2e (0.25, 0, 0.7491) and Se at 2f (0.25, 0.5, 0.248).", "Another reference, in space group P4/mmm, lies 179 meV per atom above the crystal. It gives no polarisation, since it came out with no gap, or one under 0.15 eV, which in a magnet may be a failing of the calculation.", "The lowest reference did relax, but we give no depth for the polar well where a calculation on its route failed or is in doubt.", "The search found only far references, which take a large shear, or a shift of over 1.2 Å for some atom or 0.56 Å as a root mean square. A real crystal may well not switch by so long a route.", "The remaining notes are on the crystal's structure and ground state.", "A non-collinear magnetic order, of which none was calculated, is likely to be lower.", "In its magnetic order, a distortion shifts atoms by up to 0.02 Å, which is averaged out in the structure that is given.", "Without a U, the gap in r²SCAN of a compound with moments on an open d shell can be several times too narrow."]}, "run_times": {"this_property": ["The learned potential PET-OMat, screening of polarisation-switching paths (16 atoms, 6 paths): 32 s on 4 vCPUs (AMD EPYC).", "r²SCAN relaxation, 6 runs (16 atoms, spin-polarised): from 18 s (144 k-points, 4 steps) to 30 s (294 k-points, 4 steps) on 16 vCPUs (AMD EPYC), summing to 2.4 min.", "r²SCAN single point (16 atoms, 294 k-points, spin-polarised): 26 s on 16 vCPUs (Intel Xeon).", "Together these used 47 vCPU-minutes."]}}